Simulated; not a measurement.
{"formula": "SrSnO3", "space_group": "Pnma", "property": "point defect", "of": {"defect": "Ce on Sr's site"}, "method": {"name": "r²SCAN supercell at one k-point, searched from several starting structures in PBEsol, corrected for its size, and set against HSE06's band edges", "program": "VASP 6.6.1, with our DFT code for the band edges and the permittivity, and pydefect 0.10.1 for the correction", "known_error": "Levels of a 4f shell weren't checked against measurement, but in r²SCAN Eu's lay 1.1 and 2.9 eV nearer the valence band, in two crystals, than an empirical model of spectra puts them; formation energies were 0.5 eV off for Schottky and Frenkel pairs, nearly all in halides, and a like calculation of neutral oxygen vacancies was 0.8 eV off."}, "notes": ["Charges from +2 to −2 were calculated, in a supercell of 80 atoms whose images lie 11.4 Å apart. There, at one mean-value k-point, away from Γ, VASP relaxed 17 defect structures with PBEsol, and then, with r²SCAN, the best at each charge that the defect held. A relaxation stops, often at its first step in the second functional, once it is predicted to gain under 4 meV more in the first or 8 meV in the second, and that gain is counted. One that runs out of steps may have up to 50 meV left. The size correction (after Kumagai and Oba) uses a static permittivity of 14.5 to 17.0 by axis.", "The remaining notes are on the crystal's structure and ground state.", "The gap in r²SCAN is typically 20 to 30% too narrow, by our tests."], "caution": "Some of these results are doubtful; see the notes after them.", "structure": {"cell": {"a": 5.73, "b": 8.087, "c": 5.721}, "sites": [["Sr", "4c", 0.0268, 0.25, 0.4944], ["Sn", "4a", 0, 0, 0], ["O", "4c", 0.4865, 0.25, 0.5673], ["O", "8d", 0.2178, 0.5354, 0.7174]], "relaxed_in": "r²SCAN", "starting_structure": "a measured one from the Crystallography Open Database"}, "values": {"stable_charges": null, "transition_levels": null, "formation_energy_with_fermi_level_at_valence_band_top_eV": null, "formation_energy_with_fermi_level_in_mid_gap_eV": null}, "ground_state": {"method": "r²SCAN", "program": "our DFT code", "energy_above_hull_meV_per_atom": 0, "magnetic_order": "none"}, "notes_on_the_results": {"notes": ["The band edges are HSE06's, by our DFT code, 3.5 eV apart. Aligned by the mean electrostatic potential, HSE06's valence-band top lies 0.82 eV below r²SCAN's, and its conduction-band bottom 0.07 eV above r²SCAN's, whose gap is 2.65 eV with the supercell's settings. These values leave out spin–orbit coupling, which hardly changes the ground state's gap. Unless it is said below, a deep level stays put while those edges move, so its depth changes by that edge's shift.", "The defect's levels aren't settled, since at a charge of +1 and 0 a run didn't finish or didn't settle.", "The study goes on without counting those runs of the defect, so none of the numbers below is settled. As the Fermi level rises through the gap, the defect's charge goes from +2 to +1, then 0. (+2/+1) lies 2.09 eV above the valence-band top and 1.45 eV below the conduction-band bottom. (+1/0) isn't settled: at a charge of 0, a state that holds its electron may be missing. It isn't known whether the defect can turn negative.", "At a charge of +2, it has 8 O at 2.35 to 2.66 Å, where Sr had 8 O at 2.52 to 2.86 Å. At a charge of +1, with one unpaired electron and 98% of the atoms' spin on one Ce, it has 8 O at 2.44 to 2.75 Å, where Sr had 8 O at 2.52 to 2.86 Å.", "Formation energy, not settled: −1.34 eV with the Fermi level in mid-gap (−4.87 eV at the valence-band top and 0.73 eV or less at the conduction-band bottom), under the conditions of growth that favour the defect most, with chemical potentials, counted from the elements at 0 K, of −5.55 eV for Ce and −4.00 eV for Sr, in equilibrium with elemental Sn, solid CeO₂ from the Materials Project and solid SnO₂ from the Materials Project. Where the energy is below zero, the defect would form until it had moved the Fermi level.", "At a charge of +1 the defect can capture a hole from the valence-band top, which frees 2.09 eV. Its luminescence isn't settled, since its levels aren't, so these numbers are only for information. The atoms then move, by 1.6 amu^½ Å in mass-weighted distance, and give 0.81 eV to phonons, so the emission peaks at 1.28 eV. Of that relaxation, 0.35 eV is the correction for the cell's size, mostly for the ions' polarisation beyond it. The motion and its forces are only those within the cell. By the forces that set off that motion, the phonons' mean energy is 56 meV, and so the Huang–Rhys factor is 15. That makes the band 0.50 eV wide at half its height in the cold, and 0.56 eV at 300 K. The two states' parabolas cross 0.50 eV up, which is the classical barrier to capture without light. Any error in HSE06's gap passes into these energies.", "At a charge of +1 and 0 at least one starting structure didn't settle, or rearranged the whole cell, and is left out. Where Ce has a partly filled d or f shell, its levels are less sure, since r²SCAN misplaces such a shell. Spin–orbit coupling is left out, though it is strong in the f shell of Ce.", "These further numbers aren't settled. By r²SCAN's own states, at +2, +1 and 0, (+1/0) lies 1.20 eV inside the conduction band. A carrier in a wide orbital is counted from its band edge there, and moves with it from r²SCAN to HSE06. The energy of so spread an electron depends on the cell. At its one k-point, the perfect crystal's lowest empty level lies 0.65 eV above the conduction-band bottom.", "Places off the site weren't searched at a charge of +2, and so small an ion may lie lower at one. Only the nearest neighbours are listed, so longer bonds may be left out."]}, "run_times": {"this_property": ["Our DFT code, r²SCAN single point (20 atoms, 36 k-points): 25 s on 4 vCPUs (Intel Xeon Platinum 8259CL).", "Our DFT code, HSE06 single point (20 atoms, 32 k-points): 49 s on 16 vCPUs (AMD EPYC).", "Our DFT code, r²SCAN single point with band energies (20 atoms, 64 k-points, bands at 4 k-points): 11 s on 16 vCPUs (AMD EPYC).", "Our DFT code, r²SCAN DFPT Γ-point phonons, permittivity and Born charges with their ground state (20 atoms, 72 k-points, further k-points of its own for the field's response): 73 s on 16 vCPUs (Intel Xeon).", "pydefect, finite-size charge corrections, 14 runs: 2 to 3 s each on 4 vCPUs, summing to 32 s.", "Its runs, timed or not, include those on the perfect crystal, and any on an element, but not those behind its hull of competing phases."]}}